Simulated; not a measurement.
{"formula": "NdAg2Si2", "space_group": "I4/mmm", "property": "relaxed structure and formation energy", "method": {"name": "r²SCAN", "program": "our DFT code", "known_error": "On compounds of trivalent lanthanides with 4f in the core in our tests, it missed measured volumes by 1.5% and five formation enthalpies by 0.1 eV per atom on average. Its competing phases and elements may have used one too. Put on one zero, their energies agreed within 0.13 meV per atom in nine of ten, but about one magnetic run in fifty ended in another state."}, "notes": ["A learned potential took the relaxation's first steps, and DFT finished it. No distortion of lower symmetry was looked for, except any that an order of spins or orbitals brings, so the crystal may be unstable against one.", "The hull is built from a list of measured and predicted phases of these elements, in the same method. Most of those were relaxed by a learned potential and then loosely by DFT, which in a few left the potential's cell as it was.", "The states at the Fermi level are averaged over about 0.1 eV.", "The formation energy is relative to double hcp Nd, fcc Ag and diamond Si.", "Our list of phases has no other structure of this formula, so none was compared.", "Nd is calculated as trivalent, with its 4f electrons held in the core, so their moment and levels are left out. Its PAW file is pslibrary's, regenerated with an added f projector that was set by agreement with VASP.", "Holding 4f in the core leaves false steps in formation energy from one lanthanide to the next. The energy above the hull mostly cancels these steps. A frozen 4f shell overstates the lanthanides' contraction. In our r²SCAN tests against measured cells, insulators' volumes were typically 2% too large with Pr or Nd and 1 to 2% too small with Dy to Tm, against 0.5% too large with Y, La or Lu."], "structure": {"cell": {"a": 4.233, "c": 10.663}, "sites": [["Nd", "2a", 0, 0, 0], ["Ag", "4d", 0, 0.5, 0.25], ["Si", "4e", 0, 0, 0.391]], "relaxed_in": "r²SCAN", "before_relaxation": {"source": "a measured one from the Crystallography Open Database", "space_group": "I4/mmm", "cell": {"a": 4.212, "c": 10.69}, "sites": [["Nd", "2a", 0, 0, 0], ["Ag", "4d", 0, 0.5, 0.25], ["Si", "4e", 0, 0, 0.378]]}}, "values": {"formation_energy_eV_per_atom": -0.467, "energy_above_hull_meV_per_atom": 0, "band_gap_eV": 0.0, "states_at_fermi_level_per_eV_per_atom": 0.21, "unenhanced_sommerfeld_coefficient_mJ_per_K2_per_mol_of_atoms": 0.5, "density_g_per_cm3": 7.23, "volume_Å3_per_atom": 19.1, "magnetic_order_without_4f_moments": "none", "dimensions_of_bonding": 3, "is_polar": false, "nearest_neighbours_Å": {"Si–Si": 2.32, "Ag–Si": 2.6, "Nd–Si": 3.21}, "neighbours": {"Nd": "8 Si at 3.21 Å and 8 Ag at 3.40 Å", "Ag": "4 Si at 2.60 Å, 4 Ag at 2.99 Å and 4 Nd at 3.40 Å", "Si": "1 Si at 2.32 Å, 4 Ag at 2.60 Å and 4 Nd at 3.21 Å"}, "lowest_mixture_of_other_formulas": [{"formula": "NdAgSi2", "space_group": "Cmcm", "share_of_atoms": 0.8, "formation_energy_eV_per_atom": -0.55, "structure_is_from": "the Materials Project"}, {"formula": "Ag", "share_of_atoms": 0.2}], "energy_above_that_mixture_meV_per_atom": -27}, "measured": ["Measured at an unlisted temperature: a = 4.212 Å and c = 10.690 Å (Mayer et al., Journal of the Less Common Metals, 1973; COD 1509679). The relaxed volume is 0.7% larger. In the measured cell, the relaxed fractional coordinates put every atom within 0.14 Å of its measured place.", "Measured: volume 18.97 Å³/atom (diffraction)."], "notes_on_the_results": {"notes": ["The relaxed crystal is itself among the listed phases, one from the Materials Project, and the Materials Project or the COD lists a sample in its space group.", "No lower state came from starting with parallel spins."]}, "run_times": {"relaxation_and_ground_state": ["Our DFT code, r²SCAN single point, 5 runs (5 atoms): from 6 s (400 k-points, light settings) to 9 s (864 k-points) on 4 vCPUs (AMD EPYC), summing to 38 s.", "Our DFT code, r²SCAN relaxation, 2 runs (5 atoms, 5 steps): 11 s (400 k-points) and 15 s (864 k-points) on 4 vCPUs (AMD EPYC).", "Our DFT code, r²SCAN single point with band energies (5 atoms, 512 k-points, bands at 187 k-points): 12 s on 4 vCPUs (AMD EPYC).", "Together these used 5.1 vCPU-minutes."]}}